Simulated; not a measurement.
{"formula": "AsI3", "space_group": "R-3", "property": "relaxed structure and ground state", "method": {"name": "r²SCAN0", "program": "dft", "in_general": "The crystal is relaxed with density functional theory in a plane-wave PAW code, using r²SCAN0, a hybrid of r²SCAN with a quarter of exact exchange, with spin. DFT starts from a learned potential's guess (PET-MAD or PET-OMat) where that lies near the starting structure, and from the starting structure too where the guess goes far. A few collinear magnetic orders are tried wherever a moment survives, and the relaxation keeps the starting symmetry unless such an order lowers it. All this is at 0 K, for perfectly ordered crystals, without zero-point energy, spin–orbit coupling, a Hubbard U or long-range dispersion forces. Here r²SCAN relaxes each crystal first and searches its magnetic orders. r²SCAN0 then relaxes it again on a coarser k-mesh, and its energy is corrected to the usual mesh by the change that r²SCAN shows between the two. In HSE06, where we tested it, that leaves an error of about 2 meV per atom in an insulator, and up to 20 in a metal. Where both functionals give a crystal no moments and a gap of over 0.15 eV, and r²SCAN shows that the coarser mesh displaces its structure, that is corrected in the same way.", "caveats": ["Spin–orbit coupling, which is left out, may narrow this gap. In our tests on 207 iodides, pooled over methods from PBE and r²SCAN to hybrids and G₀W₀, it took 0.2 eV off the gap in the median, and up to 0.5."]}, "values": {"volume_Å3_per_atom": 44.14, "density_g_per_cm3": 4.28, "formation_energy_eV_per_atom": -0.219, "band_gap_eV": 3.87, "least_direct_gap_eV": 3.98, "magnetic_order": "none"}, "structure": {"cell": {"a": 7.412, "c": 22.27}, "sites": [["As", "6c", 0, 0, 0.1963], ["I", "18f", 0.0026, 0.3095, 0.7499]], "relaxed_in": "r²SCAN0", "starting_structure": "a measured one from the Crystallography Open Database", "before_relaxation": {"space_group": "R-3", "cell": {"a": 7.208, "c": 21.436}, "sites": [["As", "6c", 0, 0, 0.1985], ["I", "18f", 0, 0.3182, 0.7489]]}}, "measured": ["Measured at an unlisted temperature: a = 7.208 Å and c = 21.436 Å (Trotter, Zeitschrift für Kristallographie 121, 81, 1965; COD 9008097). The relaxed volume is 9.8% larger. In the measured cell, the relaxed fractional coordinates put every atom within 0.08 Å of its measured place."], "notes_on_the_results": {"notes": ["Relaxed AsI₃: space group R-3, 8 atoms in the primitive cell, 44.14 Å³ per atom, 4.28 g/cm³", "Neighbours: As has 3 I at 2.58 Å [AsI₃ trigonal pyramid]. I has 1 As at 2.58 Å.", "The strongest bonds, judged by their lengths, form separate AsI₃ groups, and the shortest contact between those is As–I at 3.59 Å.", "Formation energy: −0.219 eV per atom, from grey As (space group R-3m) and solid I₂ (space group Cmce).", "Magnetism: no moments.", "r²SCAN had relaxed the crystal to 42.72 Å³ per atom.", "Band gap (r²SCAN0): 3.87 eV, indirect, from the zone-boundary point k = (0, 0, 1.5) to Γ. The least direct gap is 3.98 eV, at the zone-boundary point k = (0, 0, 1.5). Spin–orbit coupling, which is left out, may narrow this gap. In our tests on 207 iodides, pooled over methods from PBE and r²SCAN to hybrids and G₀W₀, it took 0.2 eV off the gap in the median, and up to 0.5. On this structure r²SCAN's gap is 2.52 eV, and its least direct gap is 2.62 eV. Here k is in the reciprocal axes of the conventional cell."]}, "run_times": {"this_calculation": ["r²SCAN single point, 3 runs (8 atoms): from 5 s (16 k-points) to 22 s (32 k-points, spin-polarised) on 4 vCPUs (AMD EPYC), summing to 37 s.", "r²SCAN relaxation (8 atoms, 32 k-points, 8 steps): 39 s on 4 vCPUs (AMD EPYC).", "r²SCAN relaxation (8 atoms, 100 k-points, 4 steps): 19 s on 16 vCPUs (Intel Xeon).", "r²SCAN0 relaxation (8 atoms, 16 k-points, 9 steps): 3.1 min on 16 vCPUs (AMD EPYC).", "r²SCAN single point with band energies, 2 runs (8 atoms, 25 k-points): 8 s (bands at 14 k-points) and 16 s (bands at 50 k-points) on 4 vCPUs (AMD EPYC).", "r²SCAN0 single point with band energies (8 atoms, 25 k-points, bands at 3 k-points): 53 s on 16 vCPUs (AMD EPYC).", "Together these used 76 vCPU-minutes."]}}